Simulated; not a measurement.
{"formula": "CdInPuBr6", "space_group": "P-31c", "property": "relaxed structure and formation energy", "method": {"name": "r²SCAN+U (U = 1 eV on Pu)", "program": "dft", "known_error": "On 18 oxides and halides of Np and Pu in our tests, each left out of the fit of its elements' energies, it missed measured formation enthalpies by 0.04 eV per atom on average, but, partly against estimated enthalpies, it put some halides 0.05 to 0.27 too low."}, "notes": ["A learned potential took the relaxation's first steps, and DFT finished it. No distortion of lower symmetry was looked for, except any that an order of spins or orbitals brings, so the crystal may be unstable against one.", "The values with spin–orbit coupling rest on a further run, with no atom moved and the spins started along c. All the others leave it out.", "The hull is built from a list of measured and predicted phases of these elements, in the same method. Most of those were relaxed by a learned potential and then loosely by DFT, which in a few left the potential's cell as it was.", "The energies of the metals with a U, and of O₂, F₂ and Cl₂, each have a shift that is fitted to measured formation enthalpies.", "The density takes Pu's mass number as 244.", "Our list of phases has no other structure of this formula, so none was compared.", "The moments on plutonium are the spins alone, without the orbital moment, which opposes the spin and is usually as large or larger. The real moments on plutonium, and their order, may be quite different, or they may vanish. With five 5f electrons plutonium's real moment is about 1 μB at most, and with six it is zero, so a larger spin here doesn't mean a larger real moment.", "Plutonium has no stable isotope, so this crystal is radioactive.", "The formation energy isn't corrected for spin–orbit coupling.", "In our tests on NpO₂ and PuO₂, the gap in r²SCAN+U was 0.9 to 1.4 eV too narrow (against the measured gaps in McCleskey et al., J. Appl. Phys. 113, 013515, 2013).", "r²SCAN+U can choose the wrong magnetic order, or give one to a crystal that really has none."], "caution": "Some of these results are doubtful; see the notes after them.", "values": {"formation_energy_eV_per_atom": -1.386, "energy_above_hull_meV_per_atom": 21, "band_gap_eV": 1.7, "gap_is_direct": false, "least_direct_gap_eV": 1.71, "density_g_per_cm3": 4.79, "volume_Å3_per_atom": 36.65, "magnetic_order": "ferromagnetic", "kind_of_order_is_decided_in_this_method": false, "net_moment_μB_per_formula_unit": 5.0, "band_gap_with_spin_orbit_eV": 1.74, "dimensions_of_bonding": 3, "is_polar": false, "nearest_neighbours_Å": {"Cd–Br": 2.8, "Pu–Br": 2.9, "In–Br": 3.29}, "neighbours": {"Cd": "6 Br at 2.80 Å [CdBr₆ octahedron, angles 86 to 95°]", "In": "6 Br at 3.29 Å [InBr₆ octahedron]", "Pu": "6 Br at 2.90 Å [PuBr₆ octahedron, angles 82 to 95°]", "Br": "1 Cd at 2.80 Å, 1 Pu at 2.90 Å and 1 In at 3.29 Å"}, "lowest_mixture_of_other_formulas": [{"formula": "PuBr3", "space_group": "C2/m", "share_of_atoms": 0.444, "formation_energy_eV_per_atom": -1.983, "structure_is_from": "the Materials Project"}, {"formula": "CdBr2", "space_group": "P6_3mc", "share_of_atoms": 0.333, "formation_energy_eV_per_atom": -1.066, "structure_is_from": "the Materials Project"}, {"formula": "InBr", "space_group": "Cmcm", "share_of_atoms": 0.222, "formation_energy_eV_per_atom": -0.765, "structure_is_from": "the Materials Project"}], "energy_above_that_mixture_meV_per_atom": 21}, "structure": {"cell": {"a": 7.331, "c": 14.175}, "sites": [["Cd", "2c", "1/3", "2/3", 0.25], ["In", "2b", 0, 0, 0], ["Pu", "2d", "2/3", "1/3", 0.25], ["Br", "12i", 0.0106, 0.3701, 0.1355]], "relaxed_in": "r²SCAN+U (U = 1 eV on Pu)", "before_relaxation": {"source": "a calculated one from the Alexandria database", "space_group": "P-31c", "cell": {"a": 7.404, "c": 14.201}, "sites": [["Cd", "2c", "1/3", "2/3", 0.25], ["In", "2b", 0, 0, 0], ["Pu", "2d", "2/3", "1/3", 0.25], ["Br", "12i", 0.0071, 0.3692, 0.1361]]}}, "notes_on_the_results": {"notes": ["Through its 6 Br, Cd shares edges with 3 Pu, and corners with 6 In. Through its 6 Br, In shares corners with 6 Cd and 6 Pu. Through its 6 Br, Pu shares edges with 3 Cd, and corners with 6 In.", "The formation energy is relative to hcp Cd, tetragonal In, Pu's fitted energy and solid Br₂.", "The magnetic order is undecided, since the lowest states are too close to rank with confidence. The spins lie 7.3 Å or more apart and hardly couple, so they would be paramagnetic at all but the lowest temperatures.", "The gap depends on the order: in r²SCAN+U and on the same k-points, another state, with opposed spins and no net moment, has a gap that is 0.07 eV wider.", "An order of the f orbitals strains the crystal by up to 0.3% and shifts atoms by up to 0.02 Å, which is averaged out in the structure that is given.", "Occupations of the f shells' natural orbitals, out of 1 for each spin, with U = 1 eV on Pu: Pu, majority 1.00, 0.99 × 4, 0.08, 0.07 and minority 0.04 × 2, 0.03, 0.01 × 3, 0.00. These 5f orbitals are found without spin–orbit coupling, which would mix them, so the real states are combinations of them.", "The electrons with a U may settle in several states, and this is the lowest that a search found in this cell. The orbitals with a U have less symmetry than the starting structure, and the atoms were free to follow.", "The band gap is indirect, from a point near k = (0.32, 0.32, 0.39) to M. Both edges of the gap belong to the majority spin. The least direct gap within one spin lies at a point near k = (0.32, 0.32, 0.39). Here k is in the reciprocal axes of the conventional cell."]}, "run_times": {"relaxation_and_ground_state": ["The learned potential PET-OMat, first guess at the structure, which DFT may not use (18 atoms): 11 s on 4 vCPUs (Intel Xeon).", "r²SCAN+U single point, 16 runs (spin-polarised): from 27 s (18 atoms, 8 k-points, light settings) to 12 min (18 atoms, 32 k-points) on 4 vCPUs (Intel Xeon), summing to 42 min.", "r²SCAN+U single point, 7 runs (spin-polarised): from 25 s (36 atoms, 6 k-points, light settings) to 5.9 min (18 atoms, 32 k-points) on 16 vCPUs (Intel Xeon), summing to 14 min.", "r²SCAN+U search for the lowest filling of the orbitals, 3 runs (18 atoms, 4 k-points, spin-polarised, light settings): 43 s to 7.0 min each on 4 vCPUs (Intel Xeon), summing to 12 min.", "r²SCAN+U single point, with its SCF unconverged (18 atoms, 32 k-points, spin-polarised): 17 min on 4 vCPUs (Intel Xeon).", "r²SCAN+U relaxation, 5 runs (18 atoms, spin-polarised): from 69 s (18 k-points, 2 steps) to 9.4 min (16 k-points, 10 steps) on 16 vCPUs (Intel Xeon), summing to 22 min.", "r²SCAN+U single point with band energies, 4 runs (18 atoms, spin-polarised): from 35 s (8 k-points, bands at 13 k-points) to 2.4 min (60 k-points, bands at 30 k-points) on 16 vCPUs, summing to 5.7 min.", "r²SCAN+U+SOC single point with band energies (18 atoms, 8 k-points, bands at 13 k-points): 4.8 min on 16 vCPUs (Intel Xeon).", "Together these used 17 vCPU-hours."]}}